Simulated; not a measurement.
{"material": "amorphous SiO₂/largely crystalline HfO₂ with an oxide layer of 75% V and 25% La", "family": "dipole layers between amorphous silica and largely crystalline hafnia", "design": {"dopant": "La", "codopant": "V", "share": 75}, "added_cations_1e14_per_cm2": {"La": 1.81, "V": 5.44}, "method": "Learned potentials made this structure. NEP89 quenched the two films, and PET-MAD relaxed them, and then, with every mass set to 25 u, melted the middle of the stack at 5000 K, held it at 3200 K for 4.5 ps, cooled it to 1400 K in 9 ps and then to 100 K, and relaxed it. r²SCAN at 500 eV (PAW, Γ point, dipole correction) then relaxed it for up to 12 steps, towards 0.12 eV/Å. Atoms tagged 0 stayed where the potentials put them, and those tagged 2 moved as one body. The undoped stacks' and crystalline oxides' values were calculated beforehand in the DFT code, with the same PAW files. A threshold shift is the vacuum step of a blank, which is the same stack with a layer of HfO₂, less this stack's.", "check_against_measurements": "This method missed its check: for six elements, differences between mean shifts were 0.32 V off, where 0.25 was allowed and predicting no change gives 0.44. That supports a large change's direction, and not its size. The other quantities are unchecked. No measured shift was compared for V.", "limits": "There is no silicon channel, gate metal or fixed charge, and the layer was put at the interface by hand. The potentials have no explicit long-range electrostatics. PET-MAD's energies favour large dipoles more than r²SCAN's do, so it probably exaggerates differences between layers. The slab's free faces can set its gap. The melt's height is fixed by an assumed volume for each oxide, which the added thickness mostly repeats.", "note": "This is one small glass. Its step scatters from glass to glass by 0.6 to 1.2 V, depending on the layer, so only the mean of many is a prediction. A state's shares are as the DFT code divides it among the atoms, and another division would give other shares.", "zero_of_the_shifts": "The blank only adds HfO₂ to HfO₂, which should shift nothing, yet its vacuum step lies 0.26 ± 0.05 V from that of the stack with no layer, for an unknown cause. So the zero of these shifts is unsure by about that much, and those from the blank were mostly more negative than the measured ones.", "threshold_shift_of_all_cells_V": {"mean": -0.343, "standard_error": 0.073, "cells": 127, "mean_from_the_stack_with_no_layer": -0.077}, "r2SCAN": {"vacuum_step_hafnia_less_silica_eV": -1.549, "slab_gap_eV": 2.359, "highest_filled_state_shares": {"O": 0.94, "Si": 0.0, "Hf": 0.02, "V": 0.02, "La": 0.02}, "lowest_empty_state_shares": {"O": 0.22, "Si": 0.0, "Hf": 0.03, "V": 0.75, "La": 0.0}, "threshold_shift_V": 0.056, "largest_force_left_eV_per_angstrom": 0.23, "dopants": {"La": {"effective_coordination_number": 5.59, "oxygen_bond_angstrom": 2.428, "share_of_its_oxygens_on_Si": 0.0, "share_of_its_oxygens_on_Hf": 0.5}, "V": {"effective_coordination_number": 3.86, "oxygen_bond_angstrom": 1.71, "share_of_its_oxygens_on_Si": 0.17, "share_of_its_oxygens_on_Hf": 0.43}}, "Si_O_Si_bridges": 46, "oxygens_on_one_Si": 4, "O_O_bonds": 0}, "HSE06_on_that_structure": {"vacuum_step_hafnia_less_silica_eV": -1.656, "slab_gap_eV": 3.623}, "structure_from_the_learned_potentials": {"cell_angstrom": [10.5, 10.5, 30.0], "elements": "O Si Si O O Si Si O O Si O O Si O O O O O Si O O O O O O O O O Si O O Si O O O Si Si O O O Si O O O Si O O Si O O Si Si Si O Si O O O O Si O O Si Si Si O Si Si O O O O Hf Hf O Hf Hf O O O Hf Hf O O O O O O O O O O Hf O O O Hf Hf Hf O O O O O O Hf O Hf O O O O O O O O O Hf Hf Hf O O O Hf O O O Hf O O Hf Hf Hf O O Hf O O Hf O O Hf O Hf V O V O O O O O O V O O La O O O O O La O O O V V V O", "tags": "10001011111010010011000010101010111011110000100001011100011010100010011012111211221212221212222112122111222112121122222121111112121121222211112211111111111111111111111111", "positions_angstrom": [[10.192, 10.469, 10.173], [2.773, 7.508, 6.126], [5.548, 6.995, 6.93], [3.584, 1.217, 7.871], [2.503, 1.957, 10.027], [3.217, 6.475, 8.636], [10.39, 4.931, 10.618], [2.893, 2.832, 12.39], [3.915, 10.176, 10.003], [4.321, 9.862, 11.552], [8.284, 2.504, 9.248], [2.497, 7.604, 7.725], [3.304, 1.532, 13.266], [8.548, 8.969, 5.968], [0.393, 4.509, 6.704], [10.328, 8.799, 12.255], [6.854, 7.806, 7.442], [10.115, 5.268, 9.067], [3.79, 1.175, 9.428], [4.519, 8.282, 11.752], [9.142, 8.653, 8.538], [6.147, 5.694, 6.168], [2.276, 0.732, 5.738], [8.913, 0.657, 7.505], [1.3, 4.177, 10.794], [10.33, 0.14, 5.36], [2.337, 1.497, 14.559], [8.212, 4.478, 7.412], [9.781, 10.219, 11.768], [4.796, 1.503, 5.588], [9.175, 4.038, 11.202], [2.027, 4.667, 6.658], [3.114, 6.644, 10.218], [6.681, 5.375, 17.406], [5.141, 2.015, 9.813], [0.05, 9.358, 8.958], [5.319, 3.629, 9.601], [3.222, 0.116, 12.482], [5.703, 0.072, 11.908], [2.044, 7.758, 12.214], [6.69, 4.342, 6.869], [7.545, 0.778, 5.244], [4.416, 7.71, 5.974], [2.776, 3.269, 6.248], [7.116, 0.466, 11.315], [5.593, 3.934, 8.011], [2.401, 5.958, 5.69], [9.656, 5.201, 7.52], [9.346, 6.672, 6.909], [7.505, 2.005, 11.675], [8.824, 0.057, 5.973], [2.648, 3.329, 10.877], [0.668, 7.748, 11.395], [0.854, 8.25, 9.848], [1.202, 10.078, 6.066], [2.55, 5.073, 8.146], [4.798, 6.534, 8.29], [10.451, 6.312, 11.426], [3.94, 4.16, 10.277], [6.364, 1.635, 6.001], [6.61, 4.15, 10.431], [6.475, 1.238, 7.584], [7.914, 3.206, 10.678], [3.366, 1.736, 6.355], [7.773, 1.135, 8.567], [0.888, 9.844, 7.656], [3.426, 7.091, 11.74], [8.456, 7.984, 7.234], [6.737, 3.186, 5.756], [3.744, 5.954, 12.827], [7.269, 0.15, 9.727], [1.851, 8.677, 5.472], [4.667, 3.055, 20.583], [4.58, 2.168, 24.33], [10.024, 8.998, 16.925], [1.139, 3.19, 20.655], [8.254, 9.696, 16.977], [2.829, 1.02, 24.754], [2.577, 0.594, 17.258], [8.112, 5.672, 15.18], [2.827, 10.086, 23.226], [6.332, 10.084, 23.225], [2.839, 9.809, 21.071], [4.579, 3.421, 22.748], [7.995, 6.597, 19.34], [6.332, 8.711, 24.695], [9.83, 8.71, 24.706], [8.09, 8.673, 22.743], [4.567, 1.679, 19.089], [2.827, 6.272, 24.755], [6.281, 9.789, 21.082], [4.58, 0.696, 22.939], [9.827, 4.83, 23.231], [8.079, 5.949, 22.935], [6.33, 1.019, 24.753], [4.49, 9.68, 19.068], [7.971, 8.25, 20.606], [4.579, 7.419, 24.327], [2.825, 5.777, 19.535], [1.071, 8.673, 22.743], [8.082, 3.423, 22.746], [9.786, 9.838, 20.99], [1.274, 5.883, 14.482], [1.109, 1.732, 19.193], [1.078, 0.7, 22.938], [2.826, 4.832, 23.233], [4.578, 5.946, 22.94], [1.083, 8.368, 20.612], [9.882, 7.289, 20.706], [6.331, 3.461, 24.701], [9.833, 1.959, 20.833], [8.081, 0.7, 22.934], [1.229, 7.008, 18.896], [4.465, 4.447, 19.175], [1.078, 3.422, 22.751], [2.825, 8.712, 24.694], [6.329, 6.271, 24.753], [8.081, 2.166, 24.328], [6.329, 4.833, 23.23], [6.104, 5.802, 19.355], [4.58, 8.671, 22.743], [0.062, 1.145, 15.856], [9.252, 0.693, 18.448], [6.169, 0.356, 19.211], [4.465, 6.965, 19.066], [6.612, 1.972, 20.426], [9.862, 4.558, 21.094], [8.081, 7.419, 24.326], [8.333, 0.009, 15.015], [9.825, 3.459, 24.704], [8.19, 3.203, 20.655], [2.889, 0.569, 19.347], [1.076, 7.42, 24.327], [2.804, 4.552, 21.143], [9.826, 6.267, 24.755], [9.83, 10.081, 23.228], [9.829, 1.016, 24.756], [1.077, 5.947, 22.939], [4.53, 8.407, 20.639], [6.97, 0.841, 17.441], [1.772, 9.447, 15.265], [9.883, 5.732, 19.277], [2.829, 3.461, 24.706], [1.078, 2.166, 24.333], [2.918, 5.752, 14.456], [8.198, 10.02, 11.998], [9.442, 1.149, 14.486], [9.59, 6.113, 17.271], [7.567, 9.258, 18.927], [10.186, 0.886, 12.844], [1.075, 9.809, 19.207], [2.878, 2.047, 20.864], [6.206, 7.239, 20.901], [4.809, 3.167, 15.067], [5.116, 2.607, 16.583], [1.164, 4.511, 19.135], [7.432, 3.096, 16.696], [2.78, 7.242, 20.948], [3.347, 4.166, 15.071], [7.387, 7.994, 16.393], [8.55, 3.971, 18.89], [8.72, 2.6, 14.663], [0.988, 7.455, 16.378], [6.402, 4.488, 20.981], [3.322, 6.823, 15.643], [4.764, 1.816, 13.885], [1.714, 0.477, 15.823], [10.296, 0.578, 19.669], [7.927, 6.366, 16.594], [6.201, 3.946, 14.756]]}, "structure_after_r2SCAN": {"cell_angstrom": [10.5, 10.5, 30.0], "elements": "O Si Si O O Si Si O O Si O O Si O O O O O Si O O O O O O O O O Si O O Si O O O Si Si O O O Si O O O Si O O Si O O Si Si Si O Si O O O O Si O O Si Si Si O Si Si O O O O Hf Hf O Hf Hf O O O Hf Hf O O O O O O O O O O Hf O O O Hf Hf Hf O O O O O O Hf O Hf O O O O O O O O O Hf Hf Hf O O O Hf O O O Hf O O Hf Hf Hf O O Hf O O Hf O O Hf O Hf V O V O O O O O O V O O La O O O O O La O O O V V V O", "tags": "10001011111010010011000010101010111011110000100001011100011010100010011012111211221212221212222112122111222112121122222121111112121121222211112211111111111111111111111111", "positions_angstrom": [[10.284, 10.51, 10.135], [2.773, 7.508, 6.126], [5.548, 6.995, 6.93], [3.584, 1.217, 7.871], [2.54, 2.037, 10.06], [3.217, 6.475, 8.636], [10.38, 4.962, 10.622], [2.864, 2.977, 12.453], [3.968, 10.246, 10.022], [4.419, 9.934, 11.556], [8.273, 2.518, 9.224], [2.497, 7.604, 7.725], [3.714, 1.8, 13.184], [8.548, 8.969, 5.968], [0.393, 4.509, 6.704], [10.43, 8.859, 12.25], [6.854, 7.806, 7.442], [10.115, 5.268, 9.067], [3.806, 1.237, 9.432], [4.412, 8.362, 11.796], [9.142, 8.653, 8.538], [6.147, 5.694, 6.168], [2.276, 0.732, 5.738], [8.913, 0.657, 7.505], [1.334, 4.294, 10.813], [10.33, 0.14, 5.36], [3.304, 1.679, 14.752], [8.212, 4.478, 7.412], [9.999, 10.315, 11.754], [4.796, 1.503, 5.588], [9.211, 4.011, 11.191], [2.027, 4.667, 6.658], [3.13, 6.676, 10.21], [7.511, 5.314, 17.401], [5.165, 2.058, 9.821], [0.05, 9.358, 8.958], [5.34, 3.672, 9.607], [3.467, 0.358, 12.493], [5.896, -0.088, 11.908], [1.992, 7.549, 12.257], [6.69, 4.342, 6.869], [7.545, 0.778, 5.244], [4.416, 7.71, 5.974], [2.776, 3.269, 6.248], [7.25, 0.497, 11.341], [5.593, 3.934, 8.011], [2.401, 5.958, 5.69], [9.656, 5.201, 7.52], [9.346, 6.672, 6.909], [7.487, 2.067, 11.649], [8.824, 0.057, 5.973], [2.664, 3.417, 10.905], [0.65, 7.723, 11.395], [0.85, 8.236, 9.853], [1.202, 10.078, 6.066], [2.55, 5.073, 8.146], [4.798, 6.534, 8.29], [10.314, 6.352, 11.416], [3.972, 4.214, 10.294], [6.364, 1.635, 6.001], [6.644, 4.213, 10.398], [6.475, 1.238, 7.584], [7.923, 3.241, 10.646], [3.366, 1.736, 6.355], [7.773, 1.135, 8.567], [0.888, 9.844, 7.656], [3.434, 7.093, 11.736], [8.456, 7.984, 7.234], [6.737, 3.186, 5.756], [3.965, 5.963, 12.75], [7.367, 0.143, 9.757], [1.851, 8.677, 5.472], [5.49, 2.967, 20.594], [5.417, 2.051, 24.341], [10.831, 9.133, 16.814], [1.965, 3.091, 20.662], [9.021, 9.701, 16.974], [3.666, 0.902, 24.765], [3.335, 0.421, 17.288], [8.962, 5.63, 15.214], [3.664, 9.968, 23.238], [7.17, 9.967, 23.236], [3.666, 9.701, 21.079], [5.417, 3.304, 22.759], [8.821, 6.54, 19.338], [7.169, 8.594, 24.706], [10.667, 8.593, 24.717], [8.928, 8.556, 22.755], [5.39, 1.61, 19.075], [3.665, 6.155, 24.766], [7.119, 9.685, 21.099], [5.417, 0.579, 22.95], [10.664, 4.713, 23.242], [8.916, 5.832, 22.946], [7.168, 0.902, 24.764], [5.325, 9.597, 19.091], [8.806, 8.171, 20.608], [5.416, 7.301, 24.338], [3.664, 5.68, 19.549], [1.909, 8.555, 22.755], [8.919, 3.306, 22.758], [10.614, 9.745, 21.001], [1.959, 5.803, 14.855], [1.938, 1.64, 19.208], [1.916, 0.582, 22.949], [3.664, 4.714, 23.244], [5.416, 5.829, 22.952], [1.925, 8.268, 20.627], [10.719, 7.197, 20.704], [7.168, 3.343, 24.712], [10.652, 1.866, 20.842], [8.919, 0.582, 22.946], [2.084, 6.939, 18.913], [5.314, 4.356, 19.179], [1.916, 3.304, 22.762], [3.663, 8.594, 24.706], [7.167, 6.154, 24.765], [8.919, 2.049, 24.34], [7.167, 4.715, 23.241], [6.949, 5.719, 19.373], [5.418, 8.554, 22.755], [0.898, 1.228, 15.732], [10.09, 0.604, 18.467], [6.992, 0.288, 19.256], [5.304, 6.877, 19.078], [7.425, 1.888, 20.476], [10.683, 4.46, 21.103], [8.918, 7.301, 24.337], [9.035, 0.193, 15.092], [10.662, 3.341, 24.716], [9.016, 3.121, 20.66], [3.719, 0.475, 19.359], [1.913, 7.302, 24.339], [3.654, 4.437, 21.146], [10.664, 6.15, 24.767], [10.667, 9.963, 23.24], [10.667, 0.898, 24.767], [1.914, 5.83, 22.951], [5.363, 8.306, 20.648], [7.789, 0.844, 17.52], [2.533, 9.557, 15.109], [10.708, 5.649, 19.279], [3.667, 3.344, 24.717], [1.916, 2.048, 24.344], [3.576, 5.801, 14.515], [8.435, 10.258, 12.097], [10.175, 1.252, 14.46], [10.433, 6.153, 17.308], [8.406, 9.203, 18.936], [10.656, 0.937, 12.75], [1.896, 9.704, 19.215], [3.712, 1.945, 20.875], [7.04, 7.144, 20.91], [5.594, 3.218, 14.786], [5.948, 2.32, 16.135], [1.991, 4.428, 19.162], [8.133, 3.064, 16.57], [3.62, 7.129, 20.97], [4.28, 4.335, 15.179], [8.224, 7.965, 16.397], [9.351, 3.912, 18.9], [9.536, 2.743, 14.638], [1.847, 7.599, 16.491], [7.24, 4.402, 20.997], [4.066, 7.058, 15.459], [5.253, 2.293, 13.281], [2.532, 0.52, 15.812], [11.124, 0.484, 19.692], [8.771, 6.337, 16.618], [7.005, 3.999, 14.591]]}, "run_times": ["melt and quench of 2 cells with the learned potential PET-MAD, 64 runs (170 atoms): 3,049 to 9,246 s each on 4 vCPUs (AMD EPYC).", "r²SCAN relaxation, 128 runs (170 atoms): 120 to 1,245 s each on 16 vCPUs (AMD EPYC, Intel Xeon).", "HSE06 single point, 4 runs (170 atoms): 857 to 1,393 s each on 16 vCPUs (AMD EPYC, Intel Xeon)."]}